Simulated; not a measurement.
{"step": "Al(CH3)2Cl* → Al(CH3)Cl* + CH3*", "covered_by": "Me-amd*, 5 in the cell, or 2.5 a nm²", "abbreviations": {"Me-amd": "N,N'-dimethylacetamidinate, C4H9N2"}, "face": "Al₃Sc(111)", "about": "Part of a network of reactions for the thermal atomic layer deposition of Al3Sc on itself. The slab was cut from the crystal at rev-vdW-DF2's lattice (a = 4.094 Å), and is 7.3 Å thick, with its lowest 50% of atoms held and Al and Sc outermost. In rev-vdW-DF2 it had the lowest surface energy of 9 endings of 5 low-index faces that aren't polar, each in its smallest cell, at chemical potentials midway between those of the film's equilibria with its two neighbouring solids. In rev-vdW-DF2's tests of this slab with Cl, CO and an adatom, a finer k-mesh than the energies' moved an energy of adsorption by up to 0.03 eV (2.3%), a wider cell (where the site was the same) by 0.04 eV (2.8%), and more held layers by 0.11 eV (7.6%), where the percentages are of those energies' mean size.", "method": "Plane-wave PAW DFT in our DFT code. rev-vdW-DF2 made the structures and vibrations, from starts that learned potentials proposed, and r²SCAN+rVV10, optB88-vdW and RPBE are single points on those structures. optB88-vdW is close kin to rev-vdW-DF2, so their agreement shows little. RPBE has no dispersion, so it binds large fragments too weakly, to the slab and to each other. A star marks what is adsorbed. Energies are electronic, with no zero-point energy unless they say so. PET-MAD ran with D3 dispersion. The slab is Al84Sc28, with its lowest 56 atoms held, in a cell of 2.03 nm² by 25 Å, with a dipole correction. Its k-mesh is 2×2 shifted for structures and 2×2 shifted for energies, which are extrapolated from a Gaussian smearing of 0.2 eV. Each energy had a search for lower electronic states. rev-vdW-DF2's also tested for a magnet, and the other methods have spin only where it found one. In a bond or a structure the slab's atoms are marked (s) and the layer's (l), and z is from the slab's highest atom under the layer alone. Atoms count as bonded within 1.22 times the sum of their covalent radii plus 0.1 Å, and hollows of different stacking aren't told apart. Wavenumbers are with the slab held still, so by the reduced mass the stretch of a bond to one of its atoms is too low, by up to about half where that atom is much the lighter. The layer is held still too, so the stretch of a heavy atom's bond to one of its light atoms can be several times too low. The layer's copies are spectators, and whatever the equation names is added to them. Every structure has that same count, which stay whole on the slab but are arranged anew, and its energy is taken against the layer alone, as its own search arranged it, which needn't be the lowest way. What is added can squeeze the spectators into the rest of a small cell, which can cost more than on a wide face at this coverage. Only a metal atom that is added, bare or in a complex, may bond to spectators, and not if one of its ligands is their like. Any other bond to one counts as another species, and so as another step. Whether such a layer would form, or last at a process's temperature, isn't tested here. Each reactant and product is at its lowest found, in a cell of its own with the whole layer. But Al(CH3)2Cl* was sought by landing the free molecule, so a lower form may lie behind a barrier. A path may pass through such a form, and the values still count from the given one.", "the_layer_alone_in_rev-vdW-DF2": {"copies_by_their_bonds": {"N to 1 Al; N to 1 Sc": 2, "C to 1 Al and 1 Sc; N to 1 Al and 1 Sc (×2)": 2, "C to 1 Sc; N to 1 Al and 1 Sc (×2)": 1}}, "search": "The learned potential PET-MAD began 18 scans and 40 guesses with the bonds half made, tried tops in 64 further arrangements of the spectators, and refined the lowest. DFT tried 3 of its lowest paths, and a lower one may exist. Moves between sites, of the spectators too, are taken to be faster than the step.", "known_errors": ["Against 15 barriers of small molecules on Ru, Rh, Ir and NiAl, derived from measurements (three are those of functionals that match molecular beams, one of them RPBE), the mean absolute error was 0.41 eV (46% of the mean size) in rev-vdW-DF2, 0.50 (55%) in r²SCAN+rVV10, 0.35 (39%) in optB88-vdW and 0.16 (18%) in RPBE. On average rev-vdW-DF2 put the 7 from the gas 0.56 eV (77%) too low, the 5 splittings on the surface 0.29 eV (31%) too low and the 3 recombinations 0.28 eV (22%) too high. In rev-vdW-DF2, 29 differences between them of over 0.2 eV (0.87 on average) were 58% off, and 86% had the right sign. So rev-vdW-DF2 missed our pass mark (0.2 eV and 25%, with differences under 50% off and 85% right in sign). RPBE met it. Trends between faces are barely tested. No measured case had a halogen, a precursor or a large ligand, or was on Mo or a silicide.", "In all 26 whole reactions that were checked against tabulated enthalpies (of metal halides, carbonyls and RuO₄), all four methods put the way from the gaseous precursor to the film too far uphill, by a mean 1.6 to 1.9 eV a molecule (47% to 57% of the mean size). Their spread doesn't show this error, and how it's shared among the steps is unknown.", "That check is of clean faces. Among spectators only two values were checked, water's binding among O on Ru and CO's barrier to burning among O on Rh (with 0.44 of a layer, against the measured 0.5), and the mean absolute error was 0.18 eV (20% of the mean size) in rev-vdW-DF2, 0.33 (37%) in r²SCAN+rVV10, 0.18 (21%) in optB88-vdW and 0.27 (30%) in RPBE. These are too few for a pass.", "A lower arrangement may exist. A fragment that is no step's reactant has seldom had such a start.", "Of 161 random states and tops on covered faces, a search twice as long from another seed found one lower by over 0.1 eV for 29 (18%), by 1.12 eV at most, and only a higher one for 25. It found one for 1 of the 2 that had none.", "In 14 random cases with no spin in the narrower cells, VASP's r²SCAN+rVV10 gave the saddles' heights over their two ends within 0.008 eV of this program's on average (1.0% of their mean size), and 0.04 eV at worst."], "outcome": "The top is a saddle that was converged on DFT's forces, with a negative curvature along its mode. DFT relaxations from its two sides gave the structures before and after it. Those could stop at 0.05 eV/Å, so either may be a shelf and no true minimum.", "top_above_the_reactants_eV": {"covered": {"rev-vdW-DF2": 0.71, "r²SCAN+rVV10": 0.68, "optB88-vdW": 0.77, "RPBE": 1.02, "range": "0.34 eV, 43% of their mean size (0.09 eV without RPBE)"}, "clean": {"rev-vdW-DF2": 0.44, "r²SCAN+rVV10": 0.39, "optB88-vdW": 0.5, "RPBE": 0.58}}, "top_above_the_free_molecule_eV": {"covered": {"rev-vdW-DF2": -0.49, "r²SCAN+rVV10": -0.65, "optB88-vdW": -0.59, "RPBE": 1.75, "range": "2.40 eV, 276% of their mean size (0.16 eV without RPBE)", "signs": "differ, but only by RPBE's"}, "clean": {"rev-vdW-DF2": -0.99, "r²SCAN+rVV10": -1.11, "optB88-vdW": -0.98, "RPBE": -0.01}}, "rise_of_the_top_from_the_clean_face_eV": {"rev-vdW-DF2": 0.5, "r²SCAN+rVV10": 0.46, "optB88-vdW": 0.39, "RPBE": 1.77, "range": "1.38 eV, 177% of their mean size (0.11 eV without RPBE)", "signs": "agree"}, "entrance": "PET-MAD pressed the molecule through the layer onto the slab and lifted it off in several ways, and DFT relaxed only the highest point of the lowest one or two, with the height of its centre held and springs that keep its bonds from stretching far, which can raise it. A point whose layer then moved by over 0.8 Å is passed over, so the easiest way in may be lower. It lay 6.3 Å from the slab, and at -0.12 eV against the free molecule in rev-vdW-DF2. So no clear barrier over the gas was seen, but the potential may hide one further in. The layer moved by up to 0.4 Å in that relaxation, so a point further in may lie higher.", "rates": {"about": "By transition-state theory, at kT/h over the highest in free energy of the top and the two sides, with no tunnelling, diffusion or count of equivalent paths. Where two fragments meet, a constant is per site, and is to be multiplied by both coverages. The adsorbate's atoms vibrate harmonically on a rigid slab, with imaginary modes and those under 50 cm⁻¹ raised to that, which understates the entropy of what is loosely bound. They leave out the layer's own vibrations and the entropy of its arrangements. The products apart have no energy here, so no rise to them is counted.", "°C": [200, 300, 400], "forward": {"rev-vdW-DF2_zero_point_change_to_the_top_eV": -0.01, "rev-vdW-DF2_prefactor_over_the_top_at_300_°C_per_s": "1.2e+12", "log10_rate_constant_per_s": {"rev-vdW-DF2": [4.6, 5.9, 6.9], "r²SCAN+rVV10": [4.9, 6.2, 7.1], "optB88-vdW": [3.9, 5.4, 6.4], "RPBE": [1.3, 3.2, 4.5], "range": [3.6, 3.0, 2.6], "range_without_RPBE": [1.0, 0.8, 0.7]}}, "from_the_gas": {"about": "Of an ideal gas that is trapped at every collision, and then either leaves or takes this step, on 15 sites a nm². It assumes a free way to where the path begins, which may be a ready hole in the layer, so the real chance may be orders of magnitude lower.", "collisions_per_site_and_s_at_10_Pa": [8400.0, 7600.0, 7000.0], "log10_chance_per_collision_if_the_way_in_is_free": {"rev-vdW-DF2": [-1.3, -2.1, -2.6], "r²SCAN+rVV10": [-0.1, -0.7, -1.3], "optB88-vdW": [-0.4, -1.2, -1.8], "RPBE": [-25.2, -21.8, -19.3], "range": [25.1, 21.1, 18.0], "range_without_RPBE": [1.2, 1.4, 1.3]}}}, "in_rev-vdW-DF2": {"apart": {"Al(CH3)2Cl*": "Al to 1 Al and 1 Sc; Cl to 1 Sc", "CH3*": "C to 1 Al and 1 Sc; H to 1 Sc"}, "along_the_path": {"before": {"eV_against_the_top_on_the_structures_mesh": -0.69, "parting_Al1–C6_Å": 2.0, "bonded": "Al to 1 Al and 1 Sc; Cl to 1 Sc"}, "top": {"eV_against_the_top_on_the_structures_mesh": 0.0, "parting_Al1–C6_Å": 2.57, "bonded": "Al to 2 Al and 1 Sc; C to 1 Al; Cl to 1 Sc"}, "after": {"eV_against_the_top_on_the_structures_mesh": -0.5, "parting_Al1–C6_Å": 4.0, "bonded": "Al to 2 Al and 1 Sc; C to 1 Al; Cl to 1 Sc"}}, "at_the_top": {"bonds_to_the_slab_Å": {"Al1–Al(s)": [2.62, 3.01], "Al1–Sc(s)": [2.89], "C6–Al(s)": [2.12], "Cl10–Sc(s)": [2.74]}, "own_bonds_Å": {"Al1–C2": 1.98, "Al1–Cl10": 2.25}, "bader_charge_e": -1.2, "bader_charges_e": {"Al1": 1.12, "C2": -0.69, "C6": -0.71, "Cl10": -0.84}, "work_function_eV": {"the_layer_alone": 2.73, "with_it": 3.07}, "wavenumbers_cm-1": "144i 79 92 107 129 135 157 166 199 227 242 358 364 553 596 602 643 669 1161 1163 1363 1396 1402 1415 2854 2923 2978 2993 3015 3039", "to_the_nearest_spectators_Å": ["H7–H(l) 2.32", "H9–N(l) 2.44", "Cl10–H(l) 2.90"], "structure_Å": "Al1 0.00 0.00 1.89; C2 -1.12 0.08 3.53; H3 -1.14 -0.95 3.94; H4 -2.15 0.37 3.30; H5 -0.73 0.74 4.32; C6 2.03 1.53 2.30; H7 2.86 0.84 2.52; H8 1.26 1.32 3.07; H9 2.34 2.56 2.52; Cl10 1.46 -1.67 2.27; Sc(s) 1.25 -1.19 -0.42; Al(s) 1.85 1.64 0.18; Al(s) -0.92 0.78 -0.43; H(l) 5.06 0.37 1.95; N(l) 1.40 4.71 1.84; H(l) 3.69 -3.32 3.12"}}, "notes": ["Al(CH3)2Cl* is bound differently on the clean face (Al to 2 Al and 1 Sc; Cl to 1 Sc), so the two faces' values are of unlike states.", "Some of the clean face's values are from a cell of another width.", "In RPBE the reactant lies above the free molecule at this structure, so barriers and rates from that state mean little there."], "doubts": ["Some of these results are doubtful; see the notes after them."], "notes_on_the_results": {"doubts": ["In rev-vdW-DF2 2 of 5 starts of Al(CH3)2Cl* on the clean face didn't stay as they were. The lowest of those became Al(CH3)2* + Cl*, 0.12 eV below the given state, which may be short-lived."]}, "run_times": ["a search for a fragment's layers with the learned potential PET-MAD (247 atoms): 7,625 s on 16 vCPUs (AMD EPYC).", "anneals by molecular dynamics, and relaxations with a learned potential, and not DFT (187 atoms): 129 s on one shared H100.", "relaxations with a learned potential, and not DFT (187 atoms): 2 s on one shared H100.", "rev-vdW-DF2 relaxation of a slab in our DFT code, 5 runs (187 atoms): 319 to 645 s each on 16 vCPUs (AMD EPYC, Intel Xeon).", "rev-vdW-DF2 single point on a slab in our DFT code, with a search for lower electronic states, 4 runs (187 to 197 atoms): 49 to 371 s each on 16 vCPUs (AMD EPYC, Intel Xeon).", "a search for a fragment's poses with the learned potential PET-MAD (122 atoms): 1,122 s on 16 vCPUs (AMD EPYC).", "a search for a step's saddles with the learned potential PET-MAD, 2 runs (122 to 197 atoms): 1,119 to 2,630 s each on 16 vCPUs (Intel Xeon).", "a search for a fragment's poses among spectators with the learned potential PET-MAD (197 atoms): 2,012 s on 16 vCPUs (AMD EPYC).", "rev-vdW-DF2 search for a saddle and its ends in our DFT code, with the learned potential PET-MAD choosing the steps (197 atoms): 1,397 s on 16 vCPUs (AMD EPYC).", "r²SCAN+rVV10 single point on a slab in our DFT code, with a search for lower electronic states, 2 runs (187 to 197 atoms): 136 to 308 s each on 16 vCPUs (AMD EPYC, Intel Xeon).", "optB88-vdW single point on a slab in our DFT code, with a search for lower electronic states, 2 runs (187 to 197 atoms): 54 to 100 s each on 16 vCPUs (AMD EPYC).", "RPBE single point on a slab in our DFT code, with a search for lower electronic states, 2 runs (187 to 197 atoms): 42 to 47 s each on 16 vCPUs (AMD EPYC, Intel Xeon).", "rev-vdW-DF2 force constants of an adsorbate by finite differences in our DFT code, 2 runs (197 atoms): 690 to 852 s each on 16 vCPUs (AMD EPYC)."]}